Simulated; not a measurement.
{"formula": "C11H12N2O", "space_group": "P2_1", "property": "relaxed structure and formation energy", "method": {"name": "r²SCAN+rVV10", "program": "dft", "known_error": "On molecular and organic crystals with hydrogen in our tests, none with a Hubbard U, it put 14 formation energies 0.1 eV per atom below their measured enthalpies, and made volumes 5% too small, on average. Its competing phases and elements may have used any of our builds. Put on one zero, their energies agreed within 0.13 meV per atom in nine of ten, but about one magnetic run in fifty ended in another state."}, "notes": ["The hull is built from a list of measured and predicted phases of these elements, in the same method. Most of those were relaxed by a learned potential and then loosely by DFT, which in a few left the potential's cell as it was.", "The formation energy leaves out zero-point energy, which matters with so much hydrogen.", "The cohesive energy is relative to free atoms, and not to free molecules.", "An organic compound can lie far above the hull and still keep, since its bonds change only over high barriers.", "The groups are judged by their atoms' distances, and leave out bonds to metals.", "A label such as C1 counts that element's sites, in the structure's order.", "The formation energy is relative to graphite, H₂ molecules, O₂ molecules and N₂ molecules.", "Our list of phases has no other structure of this formula, so none was compared.", "In a crystal of molecules, the gap in r²SCAN+rVV10 was typically 35 to 45% narrower than by G₀W₀ in our tests."], "values": {"formation_energy_eV_per_atom": -0.091, "energy_above_hull_meV_per_atom": 197, "cohesive_energy_eV_per_atom": 4.91, "band_gap_eV": 3.58, "gap_is_direct": true, "least_direct_gap_eV": 3.58, "density_g_per_cm3": 1.38, "volume_Å3_per_atom": 8.74, "magnetic_order": "none", "covalent_groups_of_non_metals_per_formula_unit": {"C11H12N2O": 1}, "dimensions_of_bonding": 0, "is_polar": true, "nearest_neighbours_Å": {"C–H": 1.08, "C–O": 1.23, "C–N": 1.28}, "neighbours": {"C1 and C7": "1 N at 1.28 to 1.43 Å and 2 C at 1.39 to 1.49 Å", "C2, C3, C6, C10 and C11": "1 H at 1.08 to 1.09 Å and 2 C at 1.39 to 1.40 Å (C–C–C 119 to 121°)", "C4": "3 H (2 at 1.09 and 1 at 1.10 Å) and 1 C at 1.49 Å", "C5 and C8": "2 H at 1.09 to 1.10 Å (107 to 108° apart) and 2 C at 1.49 to 1.52 Å (C–C–C 110 to 112°)", "C9": "1 O at 1.23 Å, 1 N at 1.37 Å and 1 C at 1.50 Å", "H1, H2, H3, H4, H5, H6, H7, H8, H9, H10, H11 and H12": "1 C at 1.08 to 1.10 Å", "O": "1 C at 1.23 Å", "N1": "1 C at 1.28 Å and 1 N at 1.41 Å (C–N–N 117°)", "N2": "2 C at 1.37 and 1.43 Å and 1 N at 1.41 Å"}, "lowest_mixture_of_other_formulas": [{"formula": "C", "share_of_atoms": 0.385}, {"formula": "NH3·H2O", "space_group": "Pbca", "share_of_atoms": 0.269, "formation_energy_eV_per_atom": -0.675}, {"formula": "CH4", "space_group": "I-43m", "share_of_atoms": 0.192, "formation_energy_eV_per_atom": -0.258, "structure_is_from": "the Materials Project"}, {"formula": "NH3", "space_group": "P2_13", "share_of_atoms": 0.154, "formation_energy_eV_per_atom": -0.365, "structure_is_from": "the Materials Project"}], "energy_above_that_mixture_meV_per_atom": 197}, "structure": {"cell": {"a": 6.262, "b": 7.551, "c": 9.883, "beta": 103.42}, "sites": [["C", "2a", 0.0452, 0, 0.3861], ["C", "2a", 0.042, 0.9076, 0.9304], ["C", "2a", 0.0455, 0.9695, 0.7983], ["C", "2a", 0.1567, 0.4553, 0.7211], ["C", "2a", 0.2456, 0.0541, 0.339], ["C", "2a", 0.2264, 0.8278, 0.0139], ["C", "2a", 0.2365, 0.9519, 0.75], ["C", "2a", 0.3816, 0.1802, 0.444], ["C", "2a", 0.4087, 0.1136, 0.5899], ["C", "2a", 0.4169, 0.812, 0.9651], ["C", "2a", 0.423, 0.874, 0.8338], ["H", "2a", 0.0982, 0.5313, 0.267], ["H", "2a", 0.1064, 0.4236, 0.0319], ["H", "2a", 0.1239, 0.339, 0.7796], ["H", "2a", 0.1998, 0.1125, 0.2353], ["H", "2a", 0.2018, 0.5633, 0.7958], ["H", "2a", 0.2238, 0.7767, 0.1158], ["H", "2a", 0.2943, 0.4254, 0.675], ["H", "2a", 0.2987, 0.3092, 0.4392], ["H", "2a", 0.3372, 0.9324, 0.3299], ["H", "2a", 0.4293, 0.3613, 0.2043], ["H", "2a", 0.44, 0.2473, 0.971], ["H", "2a", 0.4544, 0.7017, 0.5729], ["O", "2a", 0.432, 0.652, 0.3164], ["N", "2a", 0.0415, 0.9821, 0.5145], ["N", "2a", 0.239, 0.0122, 0.6137]], "relaxed_in": "r²SCAN+rVV10", "before_relaxation": {"source": "a measured one from the Crystallography Open Database", "space_group": "P2_1", "cell": {"a": 6.415, "b": 7.901, "c": 10.189, "beta": 106.61}, "sites": [["C", "2a", 0.0504, 0, 0.3872], ["C", "2a", 0.0679, 0.9265, 0.921], ["C", "2a", 0.0682, 0.984, 0.7922], ["C", "2a", 0.1543, 0.457, 0.7221], ["C", "2a", 0.242, 0.0581, 0.3456], ["C", "2a", 0.2448, 0.8433, 0.0037], ["C", "2a", 0.2502, 0.9563, 0.7478], ["C", "2a", 0.3773, 0.178, 0.4511], ["C", "2a", 0.4122, 0.1133, 0.5946], ["C", "2a", 0.4258, 0.8162, 0.9595], ["C", "2a", 0.43, 0.8737, 0.8309], ["H", "2a", 0.0522, 0.5403, 0.2635], ["H", "2a", 0.0537, 0.4447, 0.0484], ["H", "2a", 0.1265, 0.3654, 0.7767], ["H", "2a", 0.1937, 0.1147, 0.2576], ["H", "2a", 0.2028, 0.5542, 0.7793], ["H", "2a", 0.2425, 0.8053, 0.0897], ["H", "2a", 0.2646, 0.4239, 0.6805], ["H", "2a", 0.3053, 0.2871, 0.442], ["H", "2a", 0.3295, 0.9613, 0.3359], ["H", "2a", 0.4473, 0.3567, 0.1988], ["H", "2a", 0.4546, 0.2594, 0.9846], ["H", "2a", 0.4827, 0.6939, 0.5659], ["O", "2a", 0.4304, 0.653, 0.3112], ["N", "2a", 0.0518, 0.9789, 0.5114], ["N", "2a", 0.2502, 0.0116, 0.6136]]}}, "measured": ["Measured at an unlisted temperature: a = 6.415 Å, b = 7.901 Å, c = 10.189 Å and β = 106.61° (Sekkak et al., Acta Crystallographica E, 2011; COD 2230875). The relaxed volume is 8.2% smaller. In the measured cell, the relaxed fractional coordinates put every atom but H within 0.25 Å of its measured place, and every H within 0.44 Å. A measured place of H is often rough, above all where it was found with X-rays, which hardly see H and put it too near the atom that it is bonded to."], "notes_on_the_results": {"notes": ["DFT reaches this structure both by itself and after a learned potential has taken the relaxation's first steps. No distortion of lower symmetry was looked for, except any that an order of spins or orbitals brings, so the crystal may be unstable against one.", "Its volume ends 8% smaller than in the measured structure from which it began. The calculation leaves out thermal and zero-point expansion.", "The strongest bonds, judged by their lengths, form separate C₁₁H₁₂ON₂ groups, and the shortest contact between those is H–O at 2.21 Å. Between atoms other than H it is C–O at 3.25 Å.", "No moments survive from a start with parallel spins.", "The band gap is direct, at the zone-boundary point k = (0.5, 0, −0.5). The valence bands are as high at a point near k = (0.34, 0, −0.41), to within 0.01 eV. Here k is in the reciprocal axes of the conventional cell."]}, "run_times": {"relaxation_and_ground_state": ["The learned potential PET-MAD, first guess at the structure, which DFT may not use (52 atoms): 39 s on 4 vCPUs (AMD EPYC).", "r²SCAN+rVV10 single point, 2 runs (52 atoms, 24 k-points, spin-polarised): 16 to 17 s each on 16 vCPUs (AMD EPYC).", "r²SCAN+rVV10 relaxation, 3 runs (52 atoms): from 25 s (90 k-points, 2 steps) to 32 s (24 k-points, 14 steps) on 16 vCPUs (AMD EPYC), summing to 84 s.", "r²SCAN+rVV10 single point with band energies, 3 runs (52 atoms, 24 k-points): from 10 s (bands at 11 k-points) to 30 s (bands at 81 k-points) on 16 vCPUs (AMD EPYC), summing to 55 s.", "Together these used 48 vCPU-minutes."]}}